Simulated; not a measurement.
{"formula": "LuRh3B", "space_group": "Pm-3m", "property": "plasma frequency and Fermi velocity", "method": {"name": "r²SCAN", "program": "The DFT code and BoltzTraP2 26.3.1", "known_error": "In our tests on 28 metals, its plasma frequencies missed the measured ones by 13% in the median and were mostly too high, most of all in the magnets Fe and FeSn, at 1.7 and 2.6 times the measured."}, "notes": ["BoltzTraP2 interpolated the bands from 110 irreducible k-points. The sums over the Fermi surface are at 300 K, without spin–orbit coupling. The plasma frequency is Drude's, unscreened. All electrons are taken to have one mean free path λ, which isn't calculated. Correlations that make electrons heavier are left out.", "These are the figures of the magnetic order that is given, and can change much with that order."], "caution": "The crystal's structure or ground state is in some doubt; see the notes after the results.", "values": {"plasma_frequency_eV": 3.48, "rms_fermi_velocity_1e5_m_per_s": 3.21, "resistivity_times_mean_free_path_1e-16_ohm_m2": 14.2, "spin_polarisation_of_current_percent": -27}, "structure": {"cell": {"a": 4.142}, "sites": [["Lu", "1a", 0, 0, 0], ["Rh", "3c", 0, 0.5, 0.5], ["B", "1b", 0.5, 0.5, 0.5]], "relaxed_in": "r²SCAN", "starting_structure": "a measured one from the Crystallography Open Database"}, "ground_state": {"method": "r²SCAN", "program": "dft", "energy_above_hull_meV_per_atom": 0, "magnetic_order": "ferromagnetic", "kind_of_order_is_decided_in_this_method": false}, "notes_on_the_results": {"notes": ["The mean plasma frequency is 2.11 eV for the majority spin and 2.78 eV for the minority spin, which add in squares. In these sums the two spins have 0.35 and 0.29 states per eV and atom, with root-mean-square velocities of 2.63 and 3.79 × 10⁵ m/s. With one relaxation time, the current's spin polarisation is 27%, in favour of the minority spin.", "The remaining notes are on the crystal's structure and ground state.", "The magnetic order is undecided, since the lowest states are too close to rank with confidence. DFT often gives a metal weak moments that the real one lacks, so this one's may not be real."]}, "run_times": {"this_property": ["r²SCAN single point with band energies, 2 runs (5 atoms, 1,372 k-points, spin-polarised): 13 s (bands at 110 k-points) and 14 s (bands at 56 k-points) on 4 vCPUs (AMD EPYC).", "r²SCAN single point with band energies (5 atoms, 1,372 k-points, bands at 320 k-points, spin-polarised): 6 s on 16 vCPUs (AMD EPYC).", "BoltzTraP2, band interpolation and Boltzmann transport, 2 runs (5 atoms, 12 bands): 6 s (56 irreducible k-points) and 6 s (110 irreducible k-points) on 4 vCPUs (Intel Xeon).", "Together these used 4.2 vCPU-minutes."]}}